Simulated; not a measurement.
{"formula": "CrTi3(PO4)6", "space_group": "R3", "property": "spin–orbit splittings at the band edges", "method": {"name": "r²SCAN with spin–orbit coupling", "program": "dft", "known_error": "In our tests on 11 semiconductors with no atom heavier than tellurium, r²SCAN's split-off energies were typically 5% under the measured ones (in Carrier and Wei, arXiv:cond-mat/0403409), while its gaps are usually too narrow, and its spin splittings have had only one test against measurement (Sakano et al., arXiv:1205.3005)."}, "notes": ["The bands, and so the gap, were made self-consistent with spin–orbit coupling, with no atom moved.", "Coordinates of k are in the reciprocal axes of the conventional cell."], "structure": {"cell": {"a": 8.424, "c": 21.618}, "sites": [["Cr", "3a", 0, 0, -0.0013], ["Ti", "3a", 0, 0, 0.2172], ["Ti", "3a", 0, 0, 0.4985], ["Ti", "3a", 0, 0, 0.7212], ["P", "9b", 0.0016, 0.2806, 0.1087], ["P", "9b", 0.0096, 0.7247, 0.6086], ["O", "9b", 0.0458, 0.8344, 0.2654], ["O", "9b", 0.0094, 0.183, 0.0486], ["O", "9b", -0.0039, 0.1869, 0.7684], ["O", "9b", 0.0659, 0.8527, 0.5533], ["O", "9b", 0.1465, 0.6664, 0.3346], ["O", "9b", 0.1816, 0.463, 0.8301], ["O", "9b", 0.1905, 0.4507, 0.1168], ["O", "9b", 0.1651, 0.6752, 0.6178]], "relaxed_in": "r²SCAN", "starting_structure": "a calculated one from the Materials Project"}, "values": {"r²SCAN_gap_without_the_coupling_eV": 0.72, "r²SCAN_gap_with_the_coupling_eV": 0.71, "valence_top_at": "near k = (0.03, 0.22, 0.26)", "conduction_bottom_at": "zone-boundary point k = (0, 0, 1.5)", "valence_spin_splitting_meV": 1, "conduction_spin_splitting_meV": 0, "conduction_spin_splitting_coefficient_α_eV_Å": "under 0.05"}, "ground_state": {"method": "r²SCAN", "program": "dft", "energy_above_hull_meV_per_atom": 63, "magnetic_order": "none"}, "notes_on_the_results": {"notes": ["Without the coupling, the conduction edge at the zone-boundary point k = (0, 0, 1.5) has three levels within 152 meV. With it, the second pair of levels there lies 140 meV higher than the first, and the third 174 meV higher. The closest fit to one threefold level has a split-off energy of 47 meV. That doesn't count as a value, since unrelated levels can fit so small an energy by chance.", "Without the coupling, the valence edge isn't a threefold level that lies clear of the other bands, so it gets no split-off energy.", "Spins at the valence edge: the band's two branches lie 1.4 meV apart. The edge is a valley away from the k-points at which time reversal makes them meet, so it has no linear coefficient.", "Spins at the conduction edge: the band's two branches lie within 1 meV of each other. Near the zone-boundary point k = (0, 0, 1.5) they have no splitting that is linear in k, or one with a coefficient under 0.05 eV Å. The fit gives about 0.020, which is too small to be resolved here.", "The remaining notes are on the crystal's structure and ground state.", "At its size, the gap in r²SCAN is typically 20 to 40% too narrow, by our tests, and can be under half the real one."]}, "run_times": {"this_property": ["r²SCAN+SOC single point with band energies (34 atoms, 50 k-points, with a search for the band edges over many further k-points): 94 s on 16 vCPUs (AMD EPYC)."]}}